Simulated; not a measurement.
{"formula": "La7CoBr12", "space_group": "R-3", "property": "effective masses", "method": {"name": "r²SCAN+rVV10 without spin–orbit coupling or phonons, as the bare bands' conductivity masses, averaged over each edge's carriers at 300 K", "program": "The DFT code and BoltzTraP2 26.3.1"}, "notes": ["A carrier's mass is the harmonic mean over directions.", "The distance to the next band is the least at one k-point, among the states within 0.1 eV of the edge.", "The masses are averaged over magnetic domains.", "The moments are held in their order, which a real crystal may have lost at 300 K. Another order, even of nearly the same energy, can halve or double a heavy mass.", "The remaining notes are on the crystal's structure and ground state.", "Without a U, the gap in r²SCAN+rVV10 of a compound with moments on an open d shell can be several times too narrow.", "r²SCAN+rVV10 can choose the wrong magnetic order, or give one to a crystal that really has none."], "caution": "Some of these results are doubtful; see the notes after them.", "values": {"electron_mass_mₑ": 5.3, "electron_masses_by_direction_mₑ": {"in the ab plane": 5.0, "along c": 6.3}, "electron_density_of_states_mass_mₑ": 5.3, "effective_density_of_conduction_states_at_300_K_per_cm3": 3.1e+20, "distance_to_the_next_conduction_band_of_its_spin_eV": 0.0, "hole_mass_mₑ": 1.8, "hole_masses_by_direction_mₑ": {"in the ab plane": 1.4, "along c": 4.2}, "hole_density_of_states_mass_mₑ": 1.9, "effective_density_of_valence_states_at_300_K_per_cm3": 6.6e+19, "distance_to_the_next_valence_band_of_its_spin_eV": 0.21}, "structure": {"cell": {"a": 15.274, "c": 10.161}, "sites": [["La", "3a", 0, 0, 0], ["La", "18f", 0.0421, 0.1629, 0.3375], ["Co", "3b", 0, 0, 0.5], ["Br", "18f", 0.0259, 0.5883, 0.1615], ["Br", "18f", 0.05, 0.1912, 0.849]], "relaxed_in": "r²SCAN+rVV10", "starting_structure": "a calculated one from the Alexandria database"}, "ground_state": {"method": "r²SCAN+rVV10", "program": "dft", "energy_above_hull_meV_per_atom": 28, "magnetic_order": "antiferromagnetic", "kind_of_order_is_decided_in_this_method": false}, "notes_on_the_results": {"notes": ["The gap of these bands, 0.21 eV, is well under HSE06's, 0.55, but HSE06 can overstate the gaps of such compounds, so either may be the nearer.", "The real crystal may be a metal, without these band edges.", "The magnetic cell is twice as large as the crystal's primitive cell. That folds the bands, so the next band can be the same one, brought from another wavevector.", "The remaining notes are on the crystal's structure and ground state.", "A distortion to a lower symmetry strains the crystal by up to 1.2% and shifts atoms by up to 0.08 Å, which is averaged out in the structure that is given."], "on_the_method": {"known_error": "We have no test on magnets or on bands as narrow as its electrons', whose masses depend strongly on the functional, and whose real carriers often hop as small polarons."}}, "run_times": {"this_property": ["r²SCAN+rVV10 single point with band energies, 6 runs (40 atoms, 32 k-points, spin-polarised): from 48 s (bands at 1 k-point) to 15 min (bands at 320 k-points) on 16 vCPUs, summing to 43 min.", "BoltzTraP2, band interpolation and Boltzmann transport (40 atoms, 22 bands, 456 irreducible k-points): 4 s on 4 vCPUs (AMD EPYC).", "Together these used 11 vCPU-hours."]}}